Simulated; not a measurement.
{"formula": "LiTl2SnBr5", "space_group": "Cmc2_1", "property": "Bader charges", "method": {"name": "r²SCAN+rVV10, with Bader's analysis of the density", "program": "our DFT code", "known_error": "In our tests on over 100 crystals, our DFT code's and VASP's mean charges of an element differed by 0.01 e in the median, and by about 0.3 e at most, in perchlorates, where our DFT code's match a calculation with all the electrons."}, "notes": ["Sites are numbered by element in the order of the structure's list, and are given only where an element's atoms differ by 0.05 e or more.", "A Bader charge is not an oxidation state: in a salt it's usually smaller, and in an alloy it also counts how the atoms share the space.", "Our own script averages the atoms' charges, and gives any maximum of the density on a bond between two like atoms of a non-metal or metalloid to those atoms.", "The values leave out spin–orbit coupling.", "The remaining notes are on the crystal's structure and ground state.", "Without spin–orbit coupling, the gap in r²SCAN+rVV10 of a halide of Tl or Pb is typically about 10% too narrow.", "With spin–orbit coupling a gap in r²SCAN+rVV10 is usually too narrow, so it needn't be nearer the real one than the gap without."], "caution": "The crystal's structure or ground state is in some doubt; see the notes after the results.", "structure": {"cell": {"a": 4.392, "b": 18.762, "c": 13.461}, "sites": [["Li", "4a", 0, 0.0399, 0], ["Tl", "4a", 0, 0.3731, 0.0823], ["Tl", "4a", 0, 0.3979, 0.7311], ["Sn", "4a", 0, 0.3111, 0.3773], ["Br", "4a", 0, 0.0145, 0.6678], ["Br", "4a", 0, 0.166, 0.4045], ["Br", "4a", 0, 0.1769, 0.0314], ["Br", "4a", 0, 0.2156, 0.7325], ["Br", "4a", 0, 0.4886, 0.4192]], "relaxed_in": "r²SCAN+rVV10", "starting_structure": "a calculated one from the Alexandria database"}, "values": {"mean_charges_e": {"Li": 0.89, "Tl": 0.69, "Sn": 1.18, "Br": -0.69}, "charges_of_unlike_sites_e": {"Br1": -0.72, "Br2": -0.61, "Br3": -0.69, "Br4": -0.63, "Br5": -0.79}, "mean_basin_volumes_Å3": {"Li": 3.8, "Tl": 30.7, "Sn": 25.0, "Br": 37.4}}, "ground_state": {"method": "r²SCAN+rVV10", "program": "our DFT code", "energy_above_hull_meV_per_atom": 18, "magnetic_order": "none"}, "notes_on_the_results": {"notes": ["The remaining notes are on the crystal's structure and ground state.", "The crystal's relaxation moved far from the starting structure."]}, "run_times": {"this_property": ["Our DFT code, r²SCAN+rVV10 single point with Bader charges (18 atoms, 80 k-points): 26 s on 16 vCPUs (Intel Xeon)."]}}